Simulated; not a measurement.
{"formula": "CaPt2Si", "space_group": "P6_222", "property": "plasma frequency and Fermi velocity", "method": {"name": "r²SCAN", "program": "The DFT code and BoltzTraP2 26.3.1", "known_error": "In our tests on 28 metals, its plasma frequencies missed the measured ones by 13% in the median and were mostly too high, most of all in the magnets Fe and FeSn, at 1.7 and 2.6 times the measured."}, "notes": ["BoltzTraP2 interpolated the bands from 1183 irreducible k-points. The sums over the Fermi surface are at 300 K, without spin–orbit coupling. The plasma frequency is Drude's, unscreened. All electrons are taken to have one mean free path λ, which isn't calculated. Correlations that make electrons heavier are left out."], "structure": {"cell": {"a": 6.084, "c": 7.22}, "sites": [["Ca", "3c", 0.5, 0, 0], ["Pt", "6i", 0.1297, 0.2594, 0], ["Si", "3d", 0.5, 0, 0.5]], "relaxed_in": "r²SCAN", "starting_structure": "a calculated one, made by putting other elements into a structure from the Materials Project or the Crystallography Open Database and relaxing it with the learned potential PET-OMat"}, "values": {"plasma_frequency_eV": 2.54, "rms_fermi_velocity_1e5_m_per_s": 3.55, "resistivity_times_mean_free_path_1e-16_ohm_m2": 30.0, "lowest_plasma_frequency_eV": 2.5, "highest_plasma_frequency_eV": 2.62, "resistivity_times_mean_free_path_along_best_axis_1e-16_ohm_m2": 24.8, "resistivity_times_mean_free_path_along_worst_axis_1e-16_ohm_m2": 33.4}, "ground_state": {"method": "r²SCAN", "program": "dft", "energy_above_hull_meV_per_atom": 12, "magnetic_order": "none"}, "notes_on_the_results": {"notes": ["The plasma frequency is 2.50 eV in the ab plane and 2.62 along c, with a root mean square of 2.54. On their own k-mesh, these sums have 0.38 states per eV and atom at the Fermi level.", "The resistivity times λ is 33.4 × 10⁻¹⁶ Ω m² in the ab plane and 24.8 along c, with a harmonic mean of 30.0.", "The remaining notes are on the crystal's structure and ground state.", "The crystal lies 12 meV per atom above another structure of this formula, one from our own calculations in space group Cmcm."]}, "run_times": {"this_property": ["r²SCAN single point with band energies (12 atoms, 294 k-points, bands at 40 k-points): 33 s on 4 vCPUs (AMD EPYC).", "r²SCAN single point with band energies, 8 runs (12 atoms, 294 k-points): from 15 s (bands at 80 k-points) to 64 s (bands at 1,183 k-points) on 16 vCPUs (AMD EPYC), summing to 4.6 min.", "BoltzTraP2, band interpolation and Boltzmann transport, 5 runs (12 atoms, 5 bands): from 4 s (40 irreducible k-points) to 16 s (1,183 irreducible k-points) on 4 vCPUs (AMD EPYC), summing to 36 s.", "Together these used 79 vCPU-minutes."]}}